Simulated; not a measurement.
{"formula": "BiScF6", "space_group": "R-3", "property": "refractive index and optical absorption", "method": {"name": "r²SCAN by independent particles, moved to HSE06's gap, without excitons, local fields, phonons or spin–orbit coupling", "program": "dft", "known_error": "In our tests on 54 crystals with direct gaps over 1.2 eV, it missed the refractive index measured below the gap by 3% on average, while Abbe numbers were about a quarter too high, and absorption near the edge was often only half the measured."}, "notes": ["If p, d or f levels of Bi form a band edge, spin–orbit coupling mixes them, which can shrink the spread between polarisations.", "The onsets share the error of HSE06's gap. In our tests on 56 compounds of Tl, Pb or Bi, HSE06 without spin–orbit coupling missed the measured gap by 0.5 eV on average, and was usually too wide.", "Coordinates of k are in the reciprocal axes of the conventional cell.", "The remaining notes are on the crystal's structure and ground state.", "Without spin–orbit coupling, the gap in r²SCAN of a compound of Pb, Bi or Po can be far wider than the real one, as it is in PbTe and Bi₂Te₃.", "With spin–orbit coupling a gap in r²SCAN is usually too narrow, so it needn't be nearer the real one than the gap without."], "caution": "Some of these results are doubtful; see the notes after them.", "structure": {"cell": {"a": 5.719, "c": 14.936}, "sites": [["Bi", "3a", 0, 0, 0], ["Sc", "3b", 0, 0, 0.5], ["F", "18f", 0.0215, 0.4123, 0.2451]], "relaxed_in": "r²SCAN", "starting_structure": "a calculated one from the Alexandria database"}, "values": {"refractive_index_at_long_wavelengths": 1.55, "electronic_permittivity": 2.4, "refractive_index_at_589_nm": 1.57, "refractive_index_at_589_nm_by_polarisation": {"across c": 1.56, "along c": 1.57}, "birefringence_at_long_wavelengths": 0.005, "birefringence_at_589_nm": 0.006, "abbe_number": 46, "onset_of_direct_absorption_at_1_per_μm_eV": 6.89, "onset_above_band_gap_eV": 0.08, "onset_of_direct_absorption_at_10_per_μm_eV": 7.09, "direct_absorption_at_589_nm_per_μm": 0, "efficiency_of_an_ideal_solar_cell_0.5_μm_thick_by_direct_absorption_percent": 0.0}, "ground_state": {"method": "r²SCAN", "program": "dft", "energy_above_hull_meV_per_atom": 60, "magnetic_order": "none"}, "notes_on_the_results": {"notes": ["Every transition is moved up by 1.03 eV, which makes the least direct gap 6.89 eV, as in HSE06. The band gap in HSE06 is 6.82 eV, and without phonons nothing is absorbed between the two.", "The transition across r²SCAN's least direct gap, at the zone-boundary point k = (0.5, 0, 0.5), is allowed: its Kane energy 2|p|²/m is 1.43 eV, as a mean over polarisations (2.1 across c and 0.06 along c).", "Some polarisation reaches 1 per μm at 6.89 eV, and at 7.00 eV all of them do, a spread of 0.11 eV. By axis, it is first reached at 6.89 eV across c and 7.00 eV along c.", "Up to 14 eV, the mean ε₂, smoothed by 0.1 eV, has peaks of 3.8 at 7.5 eV, 2.9 at 8.3 eV, 4.0 at 9.4 eV and 0.78 at 13.0 eV.", "Spin–orbit coupling, which is left out, narrows the least direct gap by 1.17 eV, and may move the onsets by as much."]}, "run_times": {"this_property": ["HSE06 single point with band energies (8 atoms, 50 k-points, bands at 3 k-points): 11 s on 16 vCPUs (AMD EPYC).", "r²SCAN single point with independent-particle optics (8 atoms, 5×5×5 k-mesh, 70 bands, k·p interpolation between the k-points): 28 s on 4 vCPUs (AMD EPYC).", "r²SCAN single point with independent-particle optics (8 atoms, 5×5×5 k-mesh, 1 k-point for the optics, 25 empty bands): 6 s on 4 vCPUs (AMD EPYC).", "Together these used 5.2 vCPU-minutes."]}}